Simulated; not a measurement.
{"formula": "CsTa(AsO4)2", "space_group": "C2/m", "property": "Bader charges", "method": {"name": "r²SCAN, with Bader's analysis of the density", "program": "our DFT code", "known_error": "In our tests on over 100 crystals, our DFT code's and VASP's mean charges of an element differed by 0.01 e in the median, and by about 0.3 e at most, in perchlorates, where our DFT code's match a calculation with all the electrons."}, "notes": ["Sites are numbered by element in the order of the structure's list, and are given only where an element's atoms differ by 0.05 e or more.", "A Bader charge is not an oxidation state: in a salt it's usually smaller, and in an alloy it also counts how the atoms share the space.", "Our own script averages the atoms' charges, and gives any maximum of the density on a bond between two like atoms of a non-metal or metalloid to those atoms.", "The values leave out spin–orbit coupling.", "The remaining notes are on the crystal's structure and ground state.", "In a wide-gap oxide of Ti, V, Nb, Ta, Mo or W, the gap in r²SCAN is typically 0 to 15% below the measured edge of absorption, by our tests."], "structure": {"cell": {"a": 8.804, "b": 5.468, "c": 8.98, "beta": 94.42}, "sites": [["Cs", "2a", 0, 0, 0], ["Ta", "2c", 0, 0, 0.5], ["As", "4i", 0.3646, 0, 0.6923], ["O", "4i", 0.218, 0, 0.5567], ["O", "4i", 0.3175, 0, 0.8638], ["O", "8j", 0.027, 0.2527, 0.3467]], "relaxed_in": "r²SCAN", "starting_structure": "a calculated one, made by putting other elements into a structure from the Materials Project or the Crystallography Open Database and relaxing it with the learned potential PET-OMat"}, "values": {"mean_charges_e": {"Cs": 0.92, "Ta": 3.14, "As": 2.87, "O": -1.23}, "charges_of_unlike_sites_e": {"O1": -1.23, "O2": -1.18, "O3": -1.25}, "mean_basin_volumes_Å3": {"Cs": 37.4, "Ta": 8.9, "As": 8.1, "O": 17.2}}, "ground_state": {"method": "r²SCAN", "program": "our DFT code", "energy_above_hull_meV_per_atom": 0, "magnetic_order": "none"}, "notes_on_the_results": {"notes": ["The basins leave out 7% of the cell, where the density is under 0.001 electrons per bohr³."]}, "run_times": {"this_property": ["Our DFT code, r²SCAN single point with Bader charges (12 atoms, 180 k-points): 24 s on 4 vCPUs (AMD EPYC)."]}}